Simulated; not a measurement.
{"property": "adsorption energy", "adsorbate": "MoO2Cl2", "adsorbate_name": "dichlorodioxomolybdenum", "adsorbate_formula": "Cl2MoO2", "surface": "bare rutile GeO₂(110)", "series": ["Adsorption of MoO2Cl2 on the bare (110) faces of rutile oxides, changing the metal"], "definition": "The energy of the slab with one adsorbate, less those of the relaxed clean slab and the free adsorbate, so that a negative one means binding. It has no zero-point, thermal or spin–orbit term.", "method": "Plane-wave PAW DFT, with a dipole correction and Gaussian smearing of 0.01 eV, extrapolated to none. r²SCAN+rVV10 relaxed the slabs at a cutoff of 570 eV with the Γ point. rev-vdW-DF2, RPBE-D3, HSE06-D3 and ωB97M-V are self-consistent single points on those structures, at 510 eV (570 for ωB97M-V). D3 is the dftd3 library's, with zero damping for RPBE and Becke–Johnson damping for HSE06. The free adsorbate is in a box, at Γ. The DFT code's cutoffs are the middle of a smooth edge, and its single points have its search for lower electronic states. The slab's runs have no spin, and that with the adsorbate was tested for a magnetic state.", "slab": "The slab was cut from the bulk crystal, with 4 trilayers, of which the lowest 2 are held. Its back is bare and relaxed. Its cell has 96 O and 48 Ge, and one adsorbate on one side, which is 0.93 per nm².", "search": "The learned potential PET-MAD with D3 and another learned potential proposed poses from 208 starts and 48 further moves. DFT took a few steps in 10 trials, and went on to relax 4. The search was for the whole molecule, and didn't look for its reactions, whose products may lie much lower. Starts were put in contact, so a barrier may lie between the gas and a structure here.", "known_errors": "Against 25 measured energies of small molecules on bare MgO, TiO₂ and ZnO, r²SCAN+rVV10 passed our check. It missed them by 0.12 eV on average (20% of their mean), always binding too strongly, and changes between like cases by 0.08 eV (23%). The other methods' errors in the energies were 9% in rev-vdW-DF2, 17% in RPBE-D3, 24% in HSE06-D3 and 19% in ωB97M-V. None of those adsorbates had Cl or Mo, so this case counts as unchecked. In 76 adsorptions of molecules on silicon and, less often, its oxide and nitride, mostly weak ones, the mean differences from our values corrected to CCSD(T) were 8% (0.05 eV) for r²SCAN+rVV10, 10% for rev-vdW-DF2, 12% for ωB97M-V, 15% for RPBE-D3 and 17% for HSE06-D3. In 70 random cases, two searches that were at least as thorough as this one differed by over 0.05 eV in five (by up to 1.2 eV, or about 50%), and in a sixth only one of them found a minimum with the molecule whole. So a lower structure is missed in a few per cent or more. In 25 cases, 1.3 to 2 times the area moved the energy by 0.02 eV on average (1%), and 0.19 at most. In 27 cases on nine crystalline faces, a slab half as thick again moved it by 0.01 eV on average (1%) and 0.08 at most, but on rutile TiO₂(110) the thickness moved it by up to 0.3 eV (12%).", "notes": ["Binding on this face changes with the number of layers. On the bare slab, split water is bound about 0.1 eV (7%) more weakly than with five or six."], "adsorption_energy_eV": {"r²SCAN+rVV10": -1.66, "rev-vdW-DF2": -1.3, "RPBE-D3": -1.13, "HSE06-D3": -1.73, "ωB97M-V": -1.6}, "agreement": "The 5 functionals agree on the sign. They span 0.60 eV, or 36% of r²SCAN+rVV10's value.", "log10_of_the_desorption_rate_per_s": {"about": "Only an estimate, which takes the binding energy for the barrier. Its prefactor of 1e16 per second is assumed, and could be off by two or three powers of ten. Each 0.1 eV of error in the energy is about another, and r²SCAN+rVV10 mostly binds too strongly, so the true rate is probably higher, and may lie outside the range. A reaction may come first.", "150 °C": {"r²SCAN+rVV10": -4, "range_over_the_functionals": [-5, 3]}, "300 °C": {"r²SCAN+rVV10": 1, "range_over_the_functionals": [1, 6]}}, "in_r²SCAN+rVV10": {"geometry": {"about": "A bond here is a distance within 0.4 Å of the sum of two covalent radii, or 0.3 Å with H.", "binding": "Its Mo is bonded to 1 O of the surface; 1 of its O is bonded to 1 Ge of the surface.", "bonds_to_the_surface": {"adsorbate Mo (which had bonds to 2 Cl and 2 O) to surface O (which had bonds to 2 Ge)": {"ang": [2.08], "bond_index_ICOBI": [0.47]}, "adsorbate O (which had bonds to 1 Mo) to surface Ge (which had bonds to 5 O)": {"ang": [1.86], "bond_index_ICOBI": [0.56]}}, "height_of_its_lowest_O_over_the_outermost_O_ang": 0.59, "its_most_changed_bonds_free_and_adsorbed_ang": {"Mo–O": [[1.675, 1.824], [1.675, 1.653]], "Mo–Cl": [[2.249, 2.311], [2.249, 2.256]]}, "largest_move_in_the_slab_but_for_H_ang": {"Ge": 0.24}, "shortest_distance_to_its_periodic_images_ang": 7.6}, "parts_of_the_energy_eV": {"straining_the_slab": 1.18, "straining_the_adsorbate": 1.76, "joining_the_two_in_those_shapes": -4.6}, "rVV10's_term_within_the_whole_eV": -0.45, "bader_charges_e": {"net_on_the_adsorbate's_atoms": -0.04, "at_its_closest_bonds_before_and_after": {"adsorbate Mo (which had bonds to 2 Cl and 2 O)": [2.46, 2.58], "surface O (which had bonds to 2 Ge)": [-1.23, -1.25], "adsorbate O (which had bonds to 1 Mo)": [-0.75, -1.05], "surface Ge (which had bonds to 5 O)": [2.53, 2.59]}}, "dipole_of_the_free_adsorbate_debye": 1.22, "shift_of_the_vacuum_level_on_adsorption_eV": -0.01, "vibrations": {"about": "Harmonic and unscaled. The slab is fixed but for atoms bonded to the adsorbate (unless 6.5 or more times as heavy as their partner), so some modes are partly the slab's. The zero-point change is with all of it fixed. The adsorbed list has only modes with over 12% of their kinetic energy on the adsorbate, so it may lack the Mo–O stretching against the surface, in which mostly the slab's lighter atom moves. Modes against the surface are rough, and those under 100 cm⁻¹ aren't listed.", "free_per_cm": [1036, 1007, 458, 440, 344, 240, 207, 177, 117], "adsorbed_per_cm": [1053, 812, 498, 422, 414, 367, 348, 340, 255, 245, 227, 166, 146, 125, 107], "change_of_zero_point_energy_on_adsorption_eV": 0.04}, "other_relaxed_structures": [{"binding": "Its Mo is bonded to 1 O of the surface; 1 of its Cl is bonded to 1 Ge of the surface.", "closest_bonds": ["adsorbate Mo (which had bonds to 2 Cl and 2 O) to surface O (which had bonds to 2 Ge), 2.00 Å", "adsorbate Cl (which had bonds to 1 Mo) to surface Ge (which had bonds to 5 O), 2.28 Å"], "energy_from_the_same_zero_eV": -1.62}, {"binding": "It is split into ClMoO2 (bonded to the surface's O) and Cl (bonded to the surface's Ge). Within the adsorbate 1 Mo–Cl bond opened.", "energy_from_the_same_zero_eV": -1.64}], "structure": {"about": "In Å, from the slab's nearest atom, with z along the outward normal.", "cell_ang": [[10.619, 0.0, 0.0], [3.333, 10.083, 0.0], [0.0, 0.0, 33.0]], "adsorbate": ["Mo -1.18 1.38 2.96", "O 0.02 2.22 3.73", "O -0.22 0.32 1.82", "Cl -3.02 2.58 3.69", "Cl -1.75 -0.34 4.30"], "nearest_atoms_of_the_slab": ["Ge 0.00 0.00 0.00", "O -1.71 2.37 1.21", "O 0.54 1.82 -0.12", "O -1.90 0.07 -0.13", "O 1.89 -0.09 0.09", "O -0.51 -1.82 0.09", "O 0.53 4.14 1.21", "O -4.08 0.78 1.20", "Ge -3.00 1.60 0.03", "Ge -0.57 3.34 0.05", "Ge 2.37 1.65 -0.25", "O 1.84 -2.54 1.24", "Ge -2.31 -1.72 -0.26", "O -4.07 3.22 0.09", "O 0.05 -0.06 -1.95"]}}, "orbital_levels_from_the_vacuum_eV": {"about": "A thin slab's edges differ from a thick crystal's, and may be those of either face. An empty level within 1.2 eV of the vacuum is left out.", "r²SCAN+rVV10": {"clean_slab_over_the_whole_zone": {"highest_filled": -8.26, "lowest_empty": -5.97}, "free_adsorbate": {"highest_filled": -8.68, "lowest_empty": -4.51}, "with_the_adsorbate_on_the_mesh": {"highest_filled": -8.27, "lowest_empty": -5.92, "shares_of_those_on_the_adsorbate": [0.04, 0.02]}}, "HSE06": {"clean_slab_over_the_whole_zone": {"highest_filled": -9.12, "lowest_empty": -5.63}, "free_adsorbate": {"highest_filled": -9.54, "lowest_empty": -4.26}, "with_the_adsorbate_on_the_mesh": {"highest_filled": -8.98, "lowest_empty": -5.59, "shares_of_those_on_the_adsorbate": [0.88, 0.06]}}}, "runs_below": "They are those on the slab with its adsorbate, and any that ran out of memory. The references' had like inputs, and are left out with their warnings. The first steps were stopped after six on purpose, which the DFT code can call a failure.", "run_times": ["relaxations with a learned potential, and not DFT (149 atoms): 33 s on one shared H100.", "search for poses with the learned potential PET-MAD-S 1.6.0 and D3 (149 atoms): 1,357 s on 16 vCPUs (AMD EPYC).", "r²SCAN+rVV10 first steps from several poses in the DFT code, 3 runs (149 atoms): 314 to 633 s each on 8 vCPUs (AMD EPYC, Intel Xeon).", "r²SCAN+rVV10 relaxation, 4 runs (149 atoms): 71 to 318 s each on 8 vCPUs (AMD EPYC, Intel Xeon).", "r²SCAN+rVV10 forces at displaced structures, for vibrations, in the DFT code (149 atoms): 2,512 s on 8 vCPUs (Intel Xeon).", "r²SCAN+rVV10 single point, 3 runs (149 atoms): 273 to 409 s each on 8 vCPUs (AMD EPYC, Intel Xeon).", "rev-vdW-DF2 and RPBE single points (149 atoms): 99 s on 8 vCPUs (Intel Xeon).", "HSE06 single point (149 atoms): 366 s on 8 vCPUs (AMD EPYC).", "ωB97M-V single point (149 atoms): 3,714 s on 8 vCPUs (Intel Xeon)."]}